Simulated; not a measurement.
{"formula": "La2Rh3", "space_group": "Cmce", "property": "relaxed structure and formation energy", "method": {"name": "r²SCAN", "program": "dft", "known_error": "On alloys and other crystals with few anions or none in our tests, it missed measured formation enthalpies by 0.05 eV per atom and volumes by 1.5% on average. Its competing phases and elements may have used any of our builds. Put on one zero, their energies agreed within 0.13 meV per atom in nine of ten, but about one magnetic run in fifty ended in another state."}, "notes": ["A learned potential took the relaxation's first steps, and DFT finished it. No distortion of lower symmetry was looked for, except any that an order of spins or orbitals brings, so the crystal may be unstable against one.", "The hull is built from a list of measured and predicted phases of these elements, in the same method. Most of those were relaxed by a learned potential and then loosely by DFT, which in a few left the potential's cell as it was.", "In our tests the cohesive energies of 22 transition metals missed by 0.4 eV per atom on average, and a compound carries its elements' errors in proportion.", "The states at the Fermi level are averaged over about 0.1 eV.", "A label such as Rh1 counts that element's sites, in the structure's order.", "The formation energy is relative to double hcp La and fcc Rh.", "Our list of phases has no other structure of this formula, so none was compared."], "structure": {"cell": {"a": 5.607, "b": 9.627, "c": 7.88}, "sites": [["La", "8f", 0, 0.1543, 0.3998], ["Rh", "4a", 0, 0, 0], ["Rh", "8e", 0.25, 0.3915, 0.25]], "relaxed_in": "r²SCAN", "before_relaxation": {"source": "a calculated one from the Alexandria database", "space_group": "Cmce", "cell": {"a": 5.645, "b": 9.62, "c": 7.957}, "sites": [["La", "8f", 0, 0.1542, 0.3995], ["Rh", "4a", 0, 0, 0], ["Rh", "8e", 0.25, 0.391, 0.25]]}}, "values": {"formation_energy_eV_per_atom": -0.684, "energy_above_hull_meV_per_atom": 79, "cohesive_energy_eV_per_atom": 5.52, "band_gap_eV": 0.0, "states_at_fermi_level_per_eV_per_atom": 0.9, "unenhanced_sommerfeld_coefficient_mJ_per_K2_per_mol_of_atoms": 2.12, "density_g_per_cm3": 9.16, "volume_Å3_per_atom": 21.27, "magnetic_order": "none", "dimensions_of_bonding": 3, "is_polar": false, "nearest_neighbours_Å": {"Rh–Rh": 2.63, "La–Rh": 2.93}, "neighbours": {"La": "10 Rh at 2.93 to 3.48 Å and 5 La (1 at 3.36, 2 at 3.67 and 2 at 3.71 Å)", "Rh1": "4 Rh at 2.63 Å and 8 La (4 at 3.27, 2 at 3.42 and 2 at 3.48 Å) [icosahedron]", "Rh2": "4 Rh (2 at 2.63 and 2 at 2.80 Å) and 6 La (2 at 2.93, 2 at 3.12 and 2 at 3.13 Å)"}, "lowest_mixture_of_other_formulas": [{"formula": "LaRh2", "space_group": "Fd-3m", "share_of_atoms": 0.6, "formation_energy_eV_per_atom": -0.731, "structure_is_from": "the Materials Project"}, {"formula": "LaRh", "space_group": "P6_3/mmc", "share_of_atoms": 0.4, "formation_energy_eV_per_atom": -0.812, "structure_is_from": "Alexandria"}], "energy_above_that_mixture_meV_per_atom": 79}, "notes_on_the_results": {"notes": ["No lower state came from starting with parallel or opposed spins. The first, coarse run had moments, which died in the relaxation."]}, "run_times": {"relaxation_and_ground_state": ["The learned potential PET-MAD, first guess at the structure, which DFT may not use (10 atoms): 12 s on 4 vCPUs (Intel Xeon).", "r²SCAN single point, 11 runs (10 atoms): from 7 s (160 k-points, light settings) to 39 s (420 k-points) on 4 vCPUs, summing to 3.9 min.", "r²SCAN single point, 8 runs (spin-polarised, light settings): from 9 s (10 atoms, 160 k-points) to 60 s (20 atoms, 96 k-points) on 16 vCPUs, summing to 3.2 min.", "r²SCAN relaxation, 2 runs (10 atoms, 192 k-points, spin-polarised, 7 steps): 25 to 36 s each on 16 vCPUs (AMD EPYC).", "r²SCAN single point with band energies (10 atoms, 245 k-points, bands at 188 k-points): 14 s on 16 vCPUs (AMD EPYC).", "Together these used 88 vCPU-minutes."]}}